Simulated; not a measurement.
{"formula": "Bi2SnO5", "space_group": "Pnma", "property": "effective masses", "method": {"name": "r²SCAN without spin–orbit coupling or phonons, as the bare bands' conductivity masses, averaged over each edge's carriers at 300 K", "program": "The DFT code and BoltzTraP2 26.3.1"}, "notes": ["A carrier's mass is the harmonic mean over directions.", "The distance to the next band is the least at one k-point, among the states within 0.1 eV of the edge.", "Spin–orbit coupling on its heavy atoms can change the masses markedly.", "Coordinates of k are in the reciprocal axes of the conventional cell.", "The remaining notes are on the crystal's structure and ground state.", "The gap in r²SCAN is typically 20 to 30% too narrow, by our tests.", "With spin–orbit coupling a gap in r²SCAN is usually too narrow, so it needn't be nearer the real one than the gap without."], "caution": "Some of these results are doubtful; see the notes after them.", "structure": {"cell": {"a": 8.05, "b": 3.823, "c": 15.898}, "sites": [["Bi", "4c", 0.1333, 0.25, 0.079], ["Bi", "4c", 0.1758, 0.25, 0.7461], ["Sn", "4c", 0.0968, 0.25, 0.4261], ["O", "4c", 0.226, 0.25, 0.3159], ["O", "4c", 0.308, 0.25, 0.4972], ["O", "4c", 0.3749, 0.25, 0.1429], ["O", "4c", 0.3989, 0.25, 0.6717], ["O", "4c", 0.4351, 0.25, 0.9577]], "relaxed_in": "r²SCAN", "starting_structure": "a calculated one from the Alexandria database"}, "values": {"electron_mass_mₑ": 0.78, "electron_masses_by_direction_mₑ": {"along b": 0.38, "along c": 0.96, "along a": 4.8}, "electron_density_of_states_mass_mₑ": 1.7, "effective_density_of_conduction_states_at_300_K_per_cm3": 5.5e+19, "conduction_bottom_at": "near k = (0.25, 0, 0)", "distance_to_the_next_conduction_band_eV": 0.0, "hole_mass_mₑ": 3.1, "hole_masses_by_direction_mₑ": {"along b": 1.4, "along a": 3.9, "along c": 32}, "hole_density_of_states_mass_mₑ": 5.3, "effective_density_of_valence_states_at_300_K_per_cm3": 3e+20, "valence_top_at": "near k = (0, 0.48, 0)", "distance_to_the_next_valence_band_eV": 0.0}, "ground_state": {"method": "r²SCAN", "program": "dft", "energy_above_hull_meV_per_atom": 87, "magnetic_order": "none"}, "notes_on_the_results": {"notes": ["The remaining notes are on the crystal's structure and ground state.", "The ground state's band edges weren't searched for again with spin–orbit coupling, so its gap with that may be too wide."], "on_the_method": {"known_error": "We have no test on bands as narrow as its holes', whose masses depend strongly on the functional, and whose real carriers often hop as small polarons."}}, "run_times": {"this_property": ["r²SCAN single point with band energies, 6 runs (32 atoms, 16 k-points): from 16 s (bands at 32 k-points) to 92 s (bands at 320 k-points) on 16 vCPUs (AMD EPYC), summing to 5.1 min.", "r²SCAN single point with band energies (32 atoms, 16 k-points, bands at 1 k-point): 19 s on 4 vCPUs (AMD EPYC).", "BoltzTraP2, band interpolation and Boltzmann transport (32 atoms, 11 bands, 638 irreducible k-points): 12 s on 4 vCPUs (AMD EPYC).", "Together these used 84 vCPU-minutes."]}}